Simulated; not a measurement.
{"formula": "Mg3Ta2Al18", "space_group": "Fd-3m", "property": "surface energy and work function", "of": {"face": "(1 0 0)", "terminations": ["MgAl4, with 2 Al at 0.76 Å beneath it as cut", "2 Al, with 4 Al at 0.20 Å beneath it as cut"]}, "method": {"name": "r²SCAN on a slab", "program": "dft", "known_error": "In our r²SCAN tests, work functions were 0.2 eV too low on average and up to 0.7 (37 faces of 16 crystals), and five elements' mean surface energies within 21% of measurement; compounds' are untested."}, "notes": ["The surface stress is rough: in our test on one face of a metal, it went from 0.8 to 1.9 N/m with the mesh and the thickness.", "The cut breaks 29.5 Al–Al (2.72 to 3.01 Å), 12.9 Mg–Al (3.13 to 3.22 Å), 7.4 Ta–Al (2.61 to 2.88 Å) and 1.8 Mg–Mg (3.19 Å) bonds per nm², for the two new faces together.", "The slab's two sides differ, so its energy and stress are their means, and any pair of numbers is in the order of the terminations.", "The slab is bare and stoichiometric. A learned potential (PET-OMat) chose its cut and starting positions, from which r²SCAN relaxed it, with its middle held. A reconstruction may have been missed, and no other thickness was tried.", "The values leave out spin–orbit coupling."], "values": {"mean_surface_energy_J_per_m2": 1.3, "work_function_eV": [3.96, 4.25], "mean_tensile_surface_stress_averaged_over_directions_N_per_m": 0.9, "outer_atoms_move_out_from_slab_middle_A": [{"Mg": -0.31, "Al": -0.16}, {"Al": -0.22}]}, "structure": {"origin_choice": 2, "cell": {"a": 14.723}, "sites": [["Mg", "8a", 0.125, 0.125, 0.125], ["Mg", "16c", 0, 0, 0], ["Ta", "16d", 0.5, 0.5, 0.5], ["Al", "48f", 0.4828, 0.125, 0.125], ["Al", "96g", 0.0593, 0.0593, 0.3231]], "relaxed_in": "r²SCAN", "starting_structure": "a calculated one from the Materials Project", "slab": {"atoms": 92, "thickness_A": 14.7, "surface_cell": {"a": 10.41, "b": 10.41, "gamma": 90.0}}}, "ground_state": {"method": "r²SCAN", "program": "dft", "energy_above_hull_meV_per_atom": 0, "magnetic_order": "none"}, "notes_on_the_results": {"notes": ["Another cut of this face gives 1.3 J/m², as the mean of its two sides."]}, "run_times": {"this_property": ["The learned potential PET-OMat, first guess at the structure, which DFT may not use (46 atoms): 10 s on 4 vCPUs (AMD EPYC).", "The learned potential PET-OMat, screening and relaxations of candidate slabs, 4 runs: from 67 s (at most 112 atoms, 1 face) to 5.0 min (at most 200 atoms, 4 faces) on 16 vCPUs, summing to 9.5 min.", "r²SCAN relaxation in a fixed cell, 6 runs (92 atoms, cell with vacuum): from 53 s (16 k-points, 6 steps) to 1.8 min (12 k-points, 6 steps) on 16 vCPUs (AMD EPYC), summing to 8.0 min.", "r²SCAN single point, 9 runs: from 51 s (92 atoms, 36 k-points, cell with vacuum) to 1.8 min (46 atoms, 312 k-points) on 16 vCPUs (AMD EPYC), summing to 12 min.", "Together these used 7.9 vCPU-hours.", "These runs were for 6 cuts of its faces together."]}}